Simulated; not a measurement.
{"material": "amorphous Hf₀.₇Ga₀.₃O₁.₈₅ on InGaP₂", "family": "amorphous insulators on silicon, germanium and other cubic channels", "design": {"channel": "InGaP2", "host": "Hf", "guest": "Ga", "share": 0.3, "nitrogen": 0}, "what": "one periodic stack of amorphous Hf₀.₇Ga₀.₃O₁.₈₅ and InGaP₂(001), with two interfaces", "formula": "Ga38Hf33In24O99P40", "method": "A stack is periodic, with two abrupt interfaces on InGaP₂(001), and has no native oxide, interlayer, hydrogen or fixed charge. Both of the channel's faces end in Ga and In. The insulator has just enough extra anions to take the electrons of the faces' cut bonds. The channel is an unstrained, ordered cell of eight atoms, and not a random alloy. The insulator was melted and quenched between the faces by the learned potential PET-MAD, with every mass set to 25 u, under restraints that keep the channel whole, its back bonds free of anions, the anions apart and the film unpolarised. Then r²SCAN relaxed it for up to about eight steps at one k-point, with the channel's inner planes held, and lined up the two sides by the potentials at their atoms. The insulator's edges are medians over 6 cells of the glass alone, which PET-MAD quenched and r²SCAN relaxed. They are from PBE0 with 1/ε∞ of exact exchange, in one snapshot of PET-MAD's zero-point and 300 K vibrations. The channel's edges are HSE06's at r²SCAN's lattice, with the valence edge raised as spin–orbit coupling raises r²SCAN's. The code is our DFT code, but for the channel's lattice and spin–orbit shift and the glass's ε∞, which are VASP's.", "check_against_measurements": {"summary": "This method failed its check, against internal photoemission from one group on 12 channels and photoemission from seven groups on silicon. Between channels, a change in the insulator's conduction edge over the channel's valence edge was 0.68 eV off (root mean square), where 0.5 was allowed and predicting no change gives 0.70. A change of insulator was 0.69 eV off for electrons, against 0.64, and 0.87 for holes, against 0.92. Without silica, both were about twice as far off as predicting no change. Against internal photoemission, the conduction edges of insulators other than silica lay 0.5 eV too low on silicon, on average, and 0.5 eV too high on germanium. Barriers for holes were 0.7 eV too high on average, and Al₂O₃'s and HfO₂'s on silicon 0.9 to 2.3 eV too high. Nine of the alloy channels weren't compared, SiGe among them. The channel's gap, which the barrier for electrons subtracts, is unchecked, as are the density, the permittivity and the bonds.", "properties": {}}, "caveats": ["The potential feels no long-range field, and it sets where the ions near the interface end up, and so the interface's dipole. Melting eight pairs again in r²SCAN moved their mean barriers by up to 0.7 eV, and the standard errors leave that out.", "A stack has a gap if r²SCAN gives it over 0.3 eV at its one k-point. The others are averaged in, and the mean is unsound if they are the majority.", "By our own rule, a cell is partly crystallised if its cations' strongest Bragg peak is over half a perfect crystal's. Glassy ones have 0.15 to 0.4 of it, and some lie between.", "The hybrid's gaps of these glasses can miss those of real films by about 2 eV either way. Silica's is 9.9 eV against a measured 8.9 (Afanas'ev and Stesmans, 2000)."], "this_stack": {"electron_barrier_ev": 1.638, "hole_barrier_ev": 2.588, "r2scan_gap_at_one_k_point_ev": 2.13}, "mean_of_all_stacks": {"electron_barrier_ev": 1.644, "hole_barrier_ev": 2.582, "percent_with_a_gap": 100.0}, "partly_crystallised": false, "strongest_bragg_peak_of_the_cations": 0.22, "mean_atom_of_the_channel_faces": {"bonds_to_insulator_anions": 2.25, "bonds_to_insulator_cations": 0.125, "bonds_along_the_face": 0.0, "share_with_under_four_bonds": 0.0}, "largest_force_left_ev_angstrom": 0.088, "quench_ps": 13.8, "structure_from_learned_potential": {"lattice_angstrom": [[11.355, 0.0, 0.0], [0.0, 11.355, 0.0], [0.0, 0.0, 31.789]], "sites_fractional": [["Ga", 0.988, 0.9794, 0.4434], ["In", 0.295, 0.2725, 0.4522], ["Ga", 0.0136, 0.4902, 0.433], ["In", 0.2254, 0.7051, 0.4535], ["Ga", 0.5129, 0.9858, 0.4423], ["In", 0.7344, 0.2323, 0.4442], ["Ga", 0.5127, 0.5035, 0.4464], ["In", 0.7593, 0.7228, 0.4478], ["P", 0.1377, 0.3608, 0.4004], ["P", 0.3936, 0.1244, 0.4036], ["P", 0.1242, 0.8641, 0.4059], ["P", 0.3872, 0.626, 0.4052], ["P", 0.6163, 0.3726, 0.401], ["P", 0.894, 0.1295, 0.4033], ["P", 0.6256, 0.8569, 0.4014], ["P", 0.892, 0.6214, 0.3963], ["Ga", 0.0057, 0.2511, 0.357], ["In", 0.2518, 0.0019, 0.3597], ["Ga", 0.0033, 0.7544, 0.3565], ["In", 0.2559, 0.5032, 0.3568], ["Ga", 0.4997, 0.2482, 0.3568], ["In", 0.7526, 0.9981, 0.359], ["Ga", 0.4994, 0.7503, 0.3577], ["In", 0.749, 0.4982, 0.3559], ["P", 0.1144, 0.125, 0.3125], ["P", 0.3856, 0.375, 0.3125], ["P", 0.1144, 0.625, 0.3125], ["P", 0.3856, 0.875, 0.3125], ["P", 0.6144, 0.125, 0.3125], ["P", 0.8856, 0.375, 0.3125], ["P", 0.6144, 0.625, 0.3125], ["P", 0.8856, 0.875, 0.3125], ["Ga", 0.0, 0.0, 0.2679], ["In", 0.25, 0.25, 0.2679], ["Ga", 0.0, 0.5, 0.2679], ["In", 0.25, 0.75, 0.2679], ["Ga", 0.5, 0.0, 0.2679], ["In", 0.75, 0.25, 0.2679], ["Ga", 0.5, 0.5, 0.2679], ["In", 0.75, 0.75, 0.2679], ["P", 0.1144, 0.375, 0.2232], ["P", 0.3856, 0.125, 0.2232], ["P", 0.1144, 0.875, 0.2232], ["P", 0.3856, 0.625, 0.2232], ["P", 0.6144, 0.375, 0.2232], ["P", 0.8856, 0.125, 0.2232], ["P", 0.6144, 0.875, 0.2232], ["P", 0.8856, 0.625, 0.2232], ["Ga", 0.0, 0.25, 0.1786], ["In", 0.25, 0.0, 0.1786], ["Ga", 0.0, 0.75, 0.1786], ["In", 0.25, 0.5, 0.1786], ["Ga", 0.5, 0.25, 0.1786], ["In", 0.75, 0.0, 0.1786], ["Ga", 0.5, 0.75, 0.1786], ["In", 0.75, 0.5, 0.1786], ["P", 0.1144, 0.125, 0.1339], ["P", 0.3856, 0.375, 0.1339], ["P", 0.1144, 0.625, 0.1339], ["P", 0.3856, 0.875, 0.1339], ["P", 0.6144, 0.125, 0.1339], ["P", 0.8856, 0.375, 0.1339], ["P", 0.6144, 0.625, 0.1339], ["P", 0.8856, 0.875, 0.1339], ["Ga", 0.0038, 0.0013, 0.0915], ["In", 0.2512, 0.2522, 0.0882], ["Ga", 0.9945, 0.5006, 0.0874], ["In", 0.2496, 0.7528, 0.0906], ["Ga", 0.5032, 0.9988, 0.0899], ["In", 0.7529, 0.2528, 0.0863], ["Ga", 0.5027, 0.4965, 0.0886], ["In", 0.7557, 0.7405, 0.0894], ["P", 0.118, 0.3806, 0.0423], ["P", 0.3882, 0.1226, 0.0455], ["P", 0.1227, 0.8878, 0.0471], ["P", 0.3869, 0.6264, 0.0477], ["P", 0.6209, 0.3822, 0.0383], ["P", 0.9048, 0.1286, 0.0459], ["P", 0.6269, 0.8764, 0.0478], ["P", 0.873, 0.6131, 0.0393], ["Ga", 0.0262, 0.2367, 0.9979], ["In", 0.2589, 0.0031, 0.997], ["Ga", 0.9968, 0.7591, 0.0115], ["In", 0.2256, 0.5384, 0.0031], ["Ga", 0.5279, 0.2217, 0.0041], ["In", 0.7804, 0.9906, 0.0061], ["Ga", 0.4987, 0.7638, 0.0079], ["In", 0.7126, 0.5137, 0.9782], ["O", 0.2992, 0.9796, 0.635], ["Ga", 0.026, 0.7784, 0.6869], ["Hf", 0.3114, 0.7728, 0.8404], ["O", 0.6645, 0.633, 0.851], ["Ga", 0.3685, 0.8401, 0.523], ["Hf", 0.8674, 0.9154, 0.8039], ["Hf", 0.4437, 0.3775, 0.545], ["O", 0.8369, 0.8899, 0.5837], ["O", 0.5732, 0.4475, 0.9325], ["O", 0.4262, 0.6886, 0.6977], ["O", 0.1175, 0.6822, 0.9817], ["O", 0.1439, 0.1533, 0.9691], ["Hf", 0.6353, 0.1156, 0.5308], ["O", 0.7512, 0.331, 0.6221], ["O", 0.4563, 0.8215, 0.5738], ["O", 0.4689, 0.5648, 0.5449], ["Ga", 0.6454, 0.5658, 0.5351], ["O", 0.9235, 0.8789, 0.6624], ["Hf", 0.9501, 0.3845, 0.9085], ["O", 0.9931, 0.7952, 0.7445], ["O", 0.5578, 0.574, 0.6351], ["Hf", 0.2421, 0.4207, 0.7702], ["Hf", 0.6519, 0.8678, 0.5812], ["Hf", 0.762, 0.8747, 0.6881], ["O", 0.2269, 0.5459, 0.7172], ["O", 0.5472, 0.9382, 0.9061], ["Ga", 0.8827, 0.2961, 0.6549], ["Ga", 0.9715, 0.4246, 0.8042], ["Hf", 0.0017, 0.1514, 0.8386], ["Hf", 0.8349, 0.6344, 0.8729], ["O", 0.5794, 0.6576, 0.9715], ["O", 0.2954, 0.9767, 0.5454], ["O", 0.3155, 0.0357, 0.9347], ["O", 0.3804, 0.9366, 0.8449], ["O", 0.9278, 0.9806, 0.8634], ["O", 0.0553, 0.0157, 0.5932], ["Hf", 0.597, 0.8065, 0.8589], ["O", 0.4493, 0.3457, 0.6128], ["O", 0.423, 0.8817, 0.4728], ["O", 0.0839, 0.2673, 0.8908], ["O", 0.5492, 0.0246, 0.5793], ["O", 0.6348, 0.1943, 0.878], ["Hf", 0.5316, 0.5384, 0.8128], ["Hf", 0.7493, 0.4139, 0.7369], ["O", 0.7829, 0.0229, 0.9374], ["O", 0.0931, 0.5891, 0.4721], ["O", 0.3963, 0.4887, 0.7795], ["O", 0.9124, 0.8639, 0.9774], ["O", 0.7496, 0.7873, 0.8984], ["Hf", 0.1478, 0.9266, 0.7506], ["O", 0.2703, 0.7118, 0.5188], ["O", 0.0671, 0.535, 0.7755], ["O", 0.6327, 0.5888, 0.4762], ["Hf", 0.8767, 0.8866, 0.5208], ["Hf", 0.164, 0.0851, 0.6418], ["Ga", 0.599, 0.4104, 0.6287], ["O", 0.3884, 0.8499, 0.9781], ["O", 0.198, 0.1908, 0.497], ["O", 0.2362, 0.8253, 0.9007], ["O", 0.9744, 0.3736, 0.5597], ["O", 0.8013, 0.5146, 0.5445], ["O", 0.5052, 0.2189, 0.9453], ["O", 0.2173, 0.629, 0.8633], ["Hf", 0.1577, 0.0856, 0.5413], ["Ga", 0.4007, 0.9779, 0.5932], ["Hf", 0.7272, 0.2591, 0.8267], ["O", 0.0877, 0.5792, 0.5662], ["Hf", 0.8803, 0.8901, 0.9147], ["O", 0.0277, 0.0051, 0.789], ["O", 0.7008, 0.9008, 0.8244], ["O", 0.2947, 0.9946, 0.7673], ["O", 0.6359, 0.104, 0.9911], ["Ga", 0.0415, 0.6929, 0.7884], ["O", 0.1863, 0.8205, 0.6966], ["O", 0.0735, 0.6409, 0.6648], ["O", 0.0209, 0.9931, 0.5044], ["O", 0.2915, 0.2362, 0.7714], ["O", 0.3147, 0.3334, 0.9205], ["O", 0.2012, 0.4027, 0.8291], ["O", 0.0259, 0.2751, 0.7983], ["Hf", 0.8832, 0.0412, 0.618], ["O", 0.8205, 0.5212, 0.9234], ["O", 0.9644, 0.4319, 0.646], ["O", 0.9172, 0.4377, 0.4747], ["O", 0.4708, 0.7153, 0.8175], ["O", 0.8535, 0.8935, 0.4571], ["O", 0.0924, 0.4991, 0.9196], ["O", 0.7033, 0.9383, 0.5232], ["Hf", 0.4964, 0.3223, 0.8917], ["O", 0.6449, 0.6981, 0.5691], ["Ga", 0.3857, 0.8922, 0.9206], ["O", 0.4921, 0.2133, 0.5328], ["O", 0.6162, 0.0937, 0.4672], ["O", 0.1256, 0.3418, 0.7246], ["Hf", 0.0528, 0.4869, 0.6986], ["O", 0.7101, 0.7147, 0.7016], ["O", 0.7848, 0.9479, 0.7462], ["O", 0.7851, 0.0645, 0.6749], ["O", 0.1285, 0.0648, 0.7069], ["O", 0.7411, 0.2545, 0.5086], ["O", 0.3179, 0.6505, 0.6115], ["O", 0.9107, 0.74, 0.8207], ["Ga", 0.2915, 0.3202, 0.6241], ["O", 0.4224, 0.4936, 0.8723], ["Hf", 0.2363, 0.4579, 0.8841], ["O", 0.6206, 0.4108, 0.5642], ["O", 0.7901, 0.1344, 0.5752], ["Hf", 0.232, 0.1789, 0.9111], ["O", 0.8328, 0.1173, 0.8017], ["O", 0.6311, 0.4299, 0.6877], ["O", 0.2716, 0.2131, 0.6689], ["O", 0.6475, 0.8837, 0.6424], ["Hf", 0.2672, 0.6679, 0.6752], ["O", 0.869, 0.2639, 0.8667], ["O", 0.1752, 0.0945, 0.8533], ["O", 0.6728, 0.2383, 0.7613], ["Ga", 0.2529, 0.5892, 0.5605], ["O", 0.8096, 0.3977, 0.7971], ["O", 0.1801, 0.7834, 0.7966], ["O", 0.975, 0.7332, 0.9036], ["O", 0.628, 0.5412, 0.7591], ["O", 0.2154, 0.1911, 0.591], ["O", 0.3876, 0.1965, 0.8638], ["O", 0.9248, 0.3158, 0.9637], ["Hf", 0.3194, 0.0914, 0.819], ["Hf", 0.4685, 0.5903, 0.9269], ["Hf", 0.9615, 0.551, 0.5195], ["Hf", 0.5783, 0.6072, 0.6991], ["Hf", 0.1381, 0.686, 0.9186], ["O", 0.4162, 0.4012, 0.4785], ["O", 0.9835, 0.1766, 0.6406], ["Hf", 0.8, 0.3383, 0.5599], ["O", 0.3007, 0.5757, 0.943], ["O", 0.5912, 0.3785, 0.8366], ["O", 0.4487, 0.742, 0.8956], ["O", 0.8891, 0.5051, 0.7224], ["O", 0.9436, 0.5038, 0.8539], ["O", 0.1879, 0.4366, 0.6392], ["O", 0.277, 0.4263, 0.5592], ["Ga", 0.4805, 0.6575, 0.5933], ["Hf", 0.6198, 0.0849, 0.927], ["Ga", 0.0685, 0.4438, 0.6003], ["O", 0.8827, 0.7143, 0.5093], ["Hf", 0.7892, 0.129, 0.7372], ["Ga", 0.2094, 0.2017, 0.7229], ["O", 0.8519, 0.2758, 0.7107]]}, "structure_after_r2scan": {"lattice_angstrom": [[11.355, 0.0, 0.0], [0.0, 11.355, 0.0], [0.0, 0.0, 31.789]], "sites_fractional": [["Ga", 0.979, 0.9807, 0.4429], ["In", 0.2881, 0.2719, 0.4531], ["Ga", 0.0044, 0.4885, 0.4332], ["In", 0.2114, 0.7015, 0.4529], ["Ga", 0.5071, 0.9889, 0.4418], ["In", 0.734, 0.2416, 0.4454], ["Ga", 0.5028, 0.5054, 0.4456], ["In", 0.7493, 0.7226, 0.4477], ["P", 0.132, 0.3607, 0.401], ["P", 0.3877, 0.1261, 0.4034], ["P", 0.1167, 0.8639, 0.4061], ["P", 0.3789, 0.6291, 0.4051], ["P", 0.6106, 0.3742, 0.401], ["P", 0.8885, 0.1325, 0.4034], ["P", 0.6187, 0.8572, 0.4015], ["P", 0.8866, 0.6233, 0.3967], ["Ga", 0.004, 0.2502, 0.3568], ["In", 0.249, 0.9992, 0.36], ["Ga", 0.0006, 0.7526, 0.3562], ["In", 0.2528, 0.5007, 0.3571], ["Ga", 0.4976, 0.2471, 0.3568], ["In", 0.75, 0.9971, 0.3597], ["Ga", 0.4961, 0.7489, 0.3573], ["In", 0.7468, 0.4967, 0.3561], ["P", 0.1144, 0.125, 0.3125], ["P", 0.3856, 0.375, 0.3125], ["P", 0.1144, 0.625, 0.3125], ["P", 0.3856, 0.875, 0.3125], ["P", 0.6144, 0.125, 0.3125], ["P", 0.8856, 0.375, 0.3125], ["P", 0.6144, 0.625, 0.3125], ["P", 0.8856, 0.875, 0.3125], ["Ga", 0.0, 0.0, 0.2679], ["In", 0.25, 0.25, 0.2679], ["Ga", 0.0, 0.5, 0.2679], ["In", 0.25, 0.75, 0.2679], ["Ga", 0.5, 0.0, 0.2679], ["In", 0.75, 0.25, 0.2679], ["Ga", 0.5, 0.5, 0.2679], ["In", 0.75, 0.75, 0.2679], ["P", 0.1144, 0.375, 0.2232], ["P", 0.3856, 0.125, 0.2232], ["P", 0.1144, 0.875, 0.2232], ["P", 0.3856, 0.625, 0.2232], ["P", 0.6144, 0.375, 0.2232], ["P", 0.8856, 0.125, 0.2232], ["P", 0.6144, 0.875, 0.2232], ["P", 0.8856, 0.625, 0.2232], ["Ga", 0.0, 0.25, 0.1786], ["In", 0.25, 0.0, 0.1786], ["Ga", 0.0, 0.75, 0.1786], ["In", 0.25, 0.5, 0.1786], ["Ga", 0.5, 0.25, 0.1786], ["In", 0.75, 0.0, 0.1786], ["Ga", 0.5, 0.75, 0.1786], ["In", 0.75, 0.5, 0.1786], ["P", 0.1144, 0.125, 0.1339], ["P", 0.3856, 0.375, 0.1339], ["P", 0.1144, 0.625, 0.1339], ["P", 0.3856, 0.875, 0.1339], ["P", 0.6144, 0.125, 0.1339], ["P", 0.8856, 0.375, 0.1339], ["P", 0.6144, 0.625, 0.1339], ["P", 0.8856, 0.875, 0.1339], ["Ga", 0.0006, 0.0032, 0.0916], ["In", 0.2468, 0.2554, 0.0885], ["Ga", 0.9901, 0.5038, 0.0872], ["In", 0.2458, 0.7558, 0.0906], ["Ga", 0.5005, 0.9998, 0.0897], ["In", 0.7487, 0.2553, 0.0865], ["Ga", 0.4986, 0.4995, 0.0888], ["In", 0.752, 0.7431, 0.0889], ["P", 0.1113, 0.3819, 0.0425], ["P", 0.3789, 0.1207, 0.0461], ["P", 0.1145, 0.8872, 0.0467], ["P", 0.3798, 0.6267, 0.0474], ["P", 0.6108, 0.3816, 0.0388], ["P", 0.8975, 0.1287, 0.0463], ["P", 0.6189, 0.8754, 0.0463], ["P", 0.864, 0.6113, 0.0388], ["Ga", 0.0142, 0.2404, 0.9984], ["In", 0.2483, 0.0039, 0.997], ["Ga", 0.984, 0.7605, 0.0116], ["In", 0.2153, 0.542, 0.0033], ["Ga", 0.5149, 0.2218, 0.0044], ["In", 0.7702, 0.9942, 0.0054], ["Ga", 0.4861, 0.7648, 0.0064], ["In", 0.6914, 0.5106, 0.9781], ["O", 0.2826, 0.9882, 0.6342], ["Ga", 0.0, 0.775, 0.685], ["Hf", 0.2852, 0.7733, 0.8396], ["O", 0.6356, 0.6288, 0.8535], ["Ga", 0.3545, 0.8427, 0.5222], ["Hf", 0.841, 0.9136, 0.8036], ["Hf", 0.4279, 0.3813, 0.5443], ["O", 0.8217, 0.892, 0.5815], ["O", 0.5504, 0.443, 0.9326], ["O", 0.3892, 0.6723, 0.6966], ["O", 0.1035, 0.6816, 0.9815], ["O", 0.1295, 0.1549, 0.9696], ["Hf", 0.6183, 0.1199, 0.5287], ["O", 0.7314, 0.3328, 0.6245], ["O", 0.4396, 0.8235, 0.5739], ["O", 0.4576, 0.5669, 0.5438], ["Ga", 0.629, 0.571, 0.5344], ["O", 0.896, 0.8759, 0.6617], ["Hf", 0.9289, 0.382, 0.9094], ["O", 0.9656, 0.7898, 0.7428], ["O", 0.536, 0.576, 0.6345], ["Hf", 0.2124, 0.4171, 0.7706], ["Hf", 0.6356, 0.8724, 0.5786], ["Hf", 0.7361, 0.8782, 0.6882], ["O", 0.1907, 0.5452, 0.72], ["O", 0.5275, 0.9362, 0.9067], ["Ga", 0.8601, 0.2899, 0.6569], ["Ga", 0.9438, 0.419, 0.8062], ["Hf", 0.9758, 0.1482, 0.8402], ["Hf", 0.8092, 0.6317, 0.8737], ["O", 0.5625, 0.6562, 0.9698], ["O", 0.2766, 0.9763, 0.545], ["O", 0.2943, 0.0338, 0.9336], ["O", 0.3568, 0.9358, 0.8461], ["O", 0.9042, 0.9779, 0.863], ["O", 0.0354, 0.0187, 0.5927], ["Hf", 0.5732, 0.8054, 0.8593], ["O", 0.4259, 0.3475, 0.6121], ["O", 0.4202, 0.8881, 0.4745], ["O", 0.0552, 0.2574, 0.8919], ["O", 0.5296, 0.0259, 0.5755], ["O", 0.6119, 0.1911, 0.8784], ["Hf", 0.5037, 0.5363, 0.8131], ["Hf", 0.7168, 0.4131, 0.7378], ["O", 0.7637, 0.0203, 0.9366], ["O", 0.081, 0.5857, 0.4734], ["O", 0.3673, 0.4815, 0.781], ["O", 0.9006, 0.8648, 0.9767], ["O", 0.7265, 0.7862, 0.8985], ["Hf", 0.1221, 0.9205, 0.7487], ["O", 0.2568, 0.7137, 0.5177], ["O", 0.0313, 0.5311, 0.7756], ["O", 0.6209, 0.5915, 0.4754], ["Hf", 0.8636, 0.8873, 0.5191], ["Hf", 0.143, 0.0881, 0.6407], ["Ga", 0.5758, 0.4106, 0.6288], ["O", 0.3743, 0.8523, 0.9777], ["O", 0.1855, 0.1895, 0.4961], ["O", 0.2114, 0.8237, 0.9008], ["O", 0.9538, 0.3846, 0.5624], ["O", 0.7815, 0.5148, 0.5429], ["O", 0.4835, 0.2144, 0.9459], ["O", 0.1971, 0.6283, 0.8633], ["Hf", 0.1405, 0.0867, 0.5404], ["Ga", 0.3833, 0.9794, 0.5924], ["Hf", 0.7021, 0.2573, 0.8273], ["O", 0.0671, 0.5868, 0.5664], ["Hf", 0.8598, 0.8863, 0.9145], ["O", 0.9999, 0.9994, 0.7867], ["O", 0.6744, 0.9005, 0.8245], ["O", 0.267, 0.9847, 0.7686], ["O", 0.6258, 0.1086, 0.9912], ["Ga", 0.0114, 0.6908, 0.7879], ["O", 0.1601, 0.8112, 0.6941], ["O", 0.039, 0.6331, 0.6639], ["O", 0.0079, 0.9943, 0.5039], ["O", 0.2607, 0.2329, 0.7706], ["O", 0.2919, 0.33, 0.9192], ["O", 0.1679, 0.403, 0.8295], ["O", 0.9978, 0.2701, 0.799], ["Hf", 0.8615, 0.0392, 0.6179], ["O", 0.798, 0.5187, 0.924], ["O", 0.9484, 0.4226, 0.6494], ["O", 0.9032, 0.4337, 0.4735], ["O", 0.444, 0.7127, 0.8173], ["O", 0.8444, 0.8944, 0.4555], ["O", 0.0728, 0.4957, 0.9189], ["O", 0.6909, 0.9423, 0.5213], ["Hf", 0.474, 0.3182, 0.8921], ["O", 0.6291, 0.7015, 0.5692], ["Ga", 0.3638, 0.8908, 0.9195], ["O", 0.4742, 0.2176, 0.53], ["O", 0.6095, 0.1001, 0.4654], ["O", 0.0919, 0.3408, 0.7251], ["Hf", 0.016, 0.4896, 0.7036], ["O", 0.6674, 0.725, 0.702], ["O", 0.757, 0.949, 0.7468], ["O", 0.7656, 0.0672, 0.6763], ["O", 0.1081, 0.0606, 0.7058], ["O", 0.7273, 0.2594, 0.5098], ["O", 0.2984, 0.6541, 0.6089], ["O", 0.8815, 0.7377, 0.8204], ["Ga", 0.2664, 0.3267, 0.6221], ["O", 0.4005, 0.4909, 0.8719], ["Hf", 0.2169, 0.4583, 0.8834], ["O", 0.6034, 0.4102, 0.5661], ["O", 0.7693, 0.1377, 0.5763], ["Hf", 0.209, 0.1759, 0.9104], ["O", 0.8074, 0.1157, 0.8029], ["O", 0.5999, 0.4286, 0.688], ["O", 0.2396, 0.2234, 0.6681], ["O", 0.6341, 0.896, 0.6393], ["Hf", 0.2336, 0.6503, 0.6719], ["O", 0.8429, 0.2641, 0.8676], ["O", 0.1512, 0.0918, 0.8525], ["O", 0.646, 0.2357, 0.7619], ["Ga", 0.2316, 0.5922, 0.559], ["O", 0.7823, 0.3971, 0.7975], ["O", 0.1514, 0.778, 0.7959], ["O", 0.9513, 0.7282, 0.9034], ["O", 0.5972, 0.5404, 0.759], ["O", 0.1924, 0.1967, 0.59], ["O", 0.3646, 0.1945, 0.8623], ["O", 0.908, 0.3181, 0.9655], ["Hf", 0.2947, 0.089, 0.8183], ["Hf", 0.4508, 0.5894, 0.9255], ["Hf", 0.9433, 0.5476, 0.5192], ["Hf", 0.5466, 0.6059, 0.6987], ["Hf", 0.1151, 0.6836, 0.9184], ["O", 0.4053, 0.4053, 0.4777], ["O", 0.9614, 0.1726, 0.642], ["Hf", 0.7801, 0.3403, 0.5624], ["O", 0.2842, 0.5732, 0.9423], ["O", 0.5666, 0.3762, 0.8367], ["O", 0.4241, 0.7417, 0.8951], ["O", 0.849, 0.5126, 0.7222], ["O", 0.9181, 0.5012, 0.855], ["O", 0.1772, 0.4567, 0.6379], ["O", 0.261, 0.4312, 0.5566], ["Ga", 0.462, 0.6607, 0.5924], ["Hf", 0.6003, 0.0826, 0.9276], ["Ga", 0.0436, 0.4602, 0.604], ["O", 0.8663, 0.7135, 0.5081], ["Hf", 0.7664, 0.1296, 0.7385], ["Ga", 0.1775, 0.2027, 0.7218], ["O", 0.8293, 0.2785, 0.7131]]}, "definitions": "The barrier for holes is the channel's valence edge less the insulator's, and that for electrons is the insulator's conduction edge less the channel's. By our own rule, the glass's valence edge passes over one filled level for every 20 anions, which in oxides usually puts it 0.2 to 0.7 eV under the highest, and with nitrogen can put it further. Its conduction edge passes over up to as many empty levels that are spread over fewer than ten atoms.", "run_times": ["r²SCAN and HSE06 on the channel's crystal in our DFT code (8 atoms): 85 s on 16 vCPUs (Intel Xeon).", "melt, quench and vibrations of the glass with PET-MAD, 6 runs (114 atoms): 1,248 to 3,515 s each on 4 vCPUs (AMD EPYC, Intel Xeon).", "r²SCAN relaxation of the glass in our DFT code, 6 runs (114 atoms): 141 to 385 s each on 16 vCPUs (AMD EPYC).", "levels of the glass in our DFT code, once with HSE06 and twice with dielectric-dependent PBE0, 6 runs (114 atoms): 635 to 1,113 s each on 16 vCPUs (AMD EPYC, Intel Xeon).", "melt and quench of the insulator on the channel with PET-MAD, 10 runs (234 atoms): 685 to 1,443 s each on 16 vCPUs (AMD EPYC, Intel Xeon).", "r²SCAN relaxation of the stack in our DFT code, 10 runs (234 atoms): 207 to 886 s each on 16 vCPUs (AMD EPYC, Intel Xeon)."]}